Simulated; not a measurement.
{"formula": "BaCu2Se2", "space_group": "I4/mmm", "property": "electronic permittivity and Born charges", "method": {"name": "HSE06 perturbation theory, with the ions held, on the structure from r²SCAN", "program": "dft", "known_error": "In our tests of HSE06 on 19 crystals without moments, the electronic permittivity was typically 2% from the measured one, and at worst 35% too low."}, "notes": ["The indices and the reflectance, at normal incidence, hold well below the gap and above the vibrations, and the polarisability is by Clausius and Mossotti's relation. A single permittivity is a mean over directions, and the single index and the reflectance follow from the mean electronic permittivity. The principal indices are listed lowest first, and the birefringence is their spread.", "Tensors have x along a and y in the plane of a and b, and a Born tensor is that of the atom at its site's listed position, with a row for each direction of the field.", "The structure's stability wasn't tested in HSE06.", "The remaining notes are on the crystal's structure and ground state.", "A real form can lie above another if it is made at high pressure or temperature. DFT can also misrank two forms, as r²SCAN puts rutile above anatase, and hcp Co above bcc.", "r²SCAN puts Cu's and Ag's filled d levels too high, so such a compound's gap is typically 0.6 to 1.1 eV too narrow, and can close."], "caution": "Some of these results are doubtful; see the notes after them.", "values": {"electronic_permittivity": 7.82, "refractive_index": 2.8, "principal_refractive_indices": [2.796, 2.796, 2.798], "birefringence": 0.002, "reflectance_below_the_gap": 0.224, "electronic_polarisability_Å3_per_formula_unit": 17.8, "electronic_permittivity_tensor": [[7.82, 0, 0], [0, 7.82, 0], [0, 0, 7.83]], "born_charges_e": [{"site": "Ba", "mean": 3.34, "tensor": [[3.12, 0, 0], [0, 3.12, 0], [0, 0, 3.8]]}, {"site": "Cu", "mean": 0.93, "tensor": [[1.08, 0, 0], [0, 1.08, 0], [0, 0, 0.64]]}, {"site": "Se", "mean": -2.6, "tensor": [[-2.63, 0, 0], [0, -2.63, 0], [0, 0, -2.53]]}]}, "structure": {"cell": {"a": 4.038, "c": 13.185}, "sites": [["Ba", "2a", 0, 0, 0], ["Cu", "4d", 0, 0.5, 0.25], ["Se", "4e", 0, 0, 0.3621]], "relaxed_in": "r²SCAN", "starting_structure": "a measured one from the Crystallography Open Database"}, "ground_state": {"method": "r²SCAN", "program": "dft", "energy_above_hull_meV_per_atom": 28, "magnetic_order": "none"}, "notes_on_the_results": {"notes": ["Where the gap without exact exchange is narrow or closed, as it is here, HSE06's electronic permittivity can be far off.", "The remaining notes are on the crystal's structure and ground state.", "Another structure of this formula, a measured one (COD 1521194) in space group Pnma, lies 27 meV per atom below the crystal."]}, "run_times": {"this_property": ["HSE06 single point (5 atoms, 72 k-points): 6 s on 16 vCPUs (AMD EPYC).", "HSE06 DFPT permittivity and Born charges with their ground state (5 atoms, 72 k-points, 864-point k-mesh for the field's response in a reduced basis, 2,048-point k-mesh for the sum of the electric susceptibility, 18-point k-mesh for the exact exchange in that response): 6.1 min on 32 vCPUs (Intel Xeon).", "Together these used 3.3 vCPU-hours."]}}